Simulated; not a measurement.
{"formula": "BaLaSn3", "space_group": "Cmcm", "property": "optical response and colour of a metal", "method": {"name": "r²SCAN", "program": "dft", "known_error": "In our tests on 21 metals, its reflectance near 633 nm missed the measured one by 4 percentage points in the median, but by 19 to 28 in copper, TiN and AuAl₂, and in an earlier test by 38 in VN."}, "notes": ["The spectrum is that of independent particles, without local fields or spin–orbit coupling. The free electrons' damping isn't calculated, but taken as 0.1 eV. The transitions between bands are smeared by 0.1 eV, and their lifetimes, which would smooth peaks and dips, are left out.", "A reflectance is a flat surface's at normal incidence, and the colour is that of its mirror reflection in daylight. They and ε are means over polarisations. The film is free-standing and has that mean ε, and the sunlight is AM1.5G. The sphere is far smaller than the wavelength, and a value for a range is a mean over photon energy. The dip is the lowest clear local minimum from 390 to 750 nm, and its place is only rough.", "r²SCAN misplaces the f levels of La, so the transitions from or to them are unreliable.", "The lowest plasmon is taken as the first energy at which ε₁ rises through zero with an ε₂ under 2, or under 5 if that zero is sharp. The strongest peak of energy loss can lie far higher. Over 8 eV ε₁ often grazes zero, so the plasmon can be many eV wide, and another zero could have counted. Its energy hasn't been tested against measurement."], "values": {"unscreened_plasma_energy_of_free_electrons_eV": 2.3, "least_unscreened_plasma_energy_over_polarisations_eV": 1.52, "polarisation_of_plasmon_and_onset": "along c", "lowest_plasmon_eV": 11.44, "interband_onset_eV": null, "reflectance_percent": {"450 nm": 49, "550 nm": 45, "633 nm": 44, "650 nm": 45}, "permittivity_at_633_nm": {"ε1": 4.2, "ε2": 15}, "dip_in_reflectance": {"wavelength_nm": 600, "reflectance_percent": 43}, "interband_ε2": {"0.5 eV": 29, "0.75 eV": 32, "1 eV": 25, "1.25 eV": 21, "1.5 eV": 16, "2 eV": 15, "3 eV": 13, "5 eV": 7.1}, "colour_CIELAB": {"L*": 73, "a*": 1, "b*": -4, "C*": 4}, "sunlight_absorbed_by_an_opaque_piece_percent": 52, "daylight_through_a_10_nm_film_percent": 30, "width_of_hyperbolic_range_eV": 0.0, "absorption_of_a_small_sphere_in_water_um2_per_um3": {"400 to 700 nm": 13, "700 to 1350 nm": 6.5}, "mean_interband_ε2_from_800_to_2500_nm": 25}, "structure": {"cell": {"a": 4.985, "b": 30.456, "c": 4.584}, "sites": [["Ba", "4c", 0, 0.0757, 0.25], ["La", "4c", 0, 0.7983, 0.25], ["Sn", "4c", 0, 0.3719, 0.25], ["Sn", "4c", 0, 0.4727, 0.25], ["Sn", "4c", 0, 0.6905, 0.25]], "relaxed_in": "r²SCAN", "starting_structure": "a calculated one from the Alexandria database"}, "ground_state": {"method": "r²SCAN", "program": "dft", "energy_above_hull_meV_per_atom": 57, "magnetic_order": "none"}, "notes_on_the_results": {"notes": ["The free electrons' plasma energy is 2.30 eV (2.0 along a, 1.5 along b and 3.1 along c). The plasmon is given for light polarised along c, where the crystal conducts best. That polarisation's ε₁ first rises through zero at 0.72 eV, but with an ε₂ of 28 that is too damped to count as a plasmon. The lowest zero that is sharp, or has little loss, is the plasmon at 11.44 eV.", "For light polarised along c, the ε₂ of the transitions between bands is already over 1 at 0.3 eV, the lowest energy that is looked at, so no onset is given. A clear window, in which it stays under 1 just above the plasmon, is looked for only where the plasmon lies under 5 eV.", "At 633 nm, by axis, ε is 7.3 + 9.0i along a, −0.68 + 21i along b and 5.9 + 15i along c. Depending on the polarisation, it reflects 34% along a, 55% along b and 44% along c, a contrast of 20 points by the unrounded values.", "The absorption of a small sphere of it in water has no strong, clear peak between 0.5 and 5 eV, but rises to 76 μm² per μm³ by 5 eV. The sphere's plasmon needs ε₁ near −3.5 and a small ε₂.", "From 2.16 eV to 5.19 eV, ε₁ is negative for one polarisation and positive for another, and that is the widest of several such stretches. But to count as hyperbolic it has to be larger in size than ε₂ in both, and no such range is 0.05 eV wide. Within that stretch it comes nearest at 2.97 eV, where ε is 5.9 + 13i along a, −6.0 + 13i along b and −2.2 + 15i along c."]}, "run_times": {"this_property": ["r²SCAN single point with independent-particle optics (10 atoms, 168 k-points, 84-point k-mesh for the optics, 191 bands, k·p interpolation between the k-points): 3.2 min on 4 vCPUs (AMD EPYC)."]}}